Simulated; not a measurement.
{"title": "A matched pair for the selective deposition of Ru: RuO₄, with SiMe₂(nBu)(NMe₂) as the inhibitor, on Cu(111) and on SiOCH", "precursor": "RuO₄ [ruthenium tetroxide]", "inhibitor": "SiMe₂(nBu)(NMe₂) [butyl(dimethylamino)dimethylsilane]", "co-reactant": "H₂ [hydrogen]", "series": ["Selective deposition: RuO₄ [ruthenium tetroxide], after each inhibitor, on two surfaces. The first is bare Cu(111), and the second is methylated amorphous SiO₂ (a model of SiOCH), with 2.8 Si–CH₃ and 1.4 OH per nm²"], "method": "Plane-wave PAW DFT, on periodic slabs. Learned potentials quenched any glass and proposed the poses and paths, and r²SCAN+rVV10 refined the lowest, so it gives the structures, bond lengths and charges. The other functionals' energies are single points on those structures, with hybrids only where the slab has a gap. A lower pose or path may exist, and only a few sorts of first reaction were searched. On a layer those were up to three sorts at what is left of the surface, and one attack on the inhibitor.", "known_errors": "Such calculations failed our test of whether they predict a measured selectivity. A kinetic rule, which we fixed beforehand, turned their energies into a call of growth on one surface, on the other, or with no selectivity. It was right for 22 of 50 published cases (44%), where always saying “no selectivity” is right for 25. Of the 25 selective cases it got 6 and had 3 backwards, and it called 9 of the other 25 selective. Where all the functionals agreed it was right for 19 of 38. On 24 further cases it got 11, as does that same guess. This tests the slabs, the energies and that rule together, and says nothing of any one energy's accuracy. The simpler comparisons of rates that are given here weren't tested themselves, and neither they nor the methods' agreement should be read as a forecast of whether or where a film grows. Each surface is one small, ideal patch, which is taken to stay as it is. A rate is that of the most reactive site that was found, however scarce, so a face with few such sites can seem as reactive as one with many. Steps, grain boundaries, dirt, later reactions, the precursor's decomposition in the gas and the growth of nuclei are left out, so a ratio of first steps' rates isn't a film's selectivity. This method's transition states missed our check against measurements: r²SCAN+rVV10 put 18 of 19, mostly of small molecules on silicon and metals, lower against the gas than experiments do, and was off by 0.38 eV on average (76% of their mean size, or 3.7 decades in a rate at 250 °C), and rev-vdW-DF2 by 0.30 eV (59%). A second check judged r²SCAN+rVV10's mean errors by pass marks that we fixed beforehand. Its measurements are mostly of small molecules, and its desorptions mostly of weakly bound ones, near 200 K. The 55 free-energy barriers to desorption from metals were 22% off, mostly too high, which passes, but is no better than guessing one value for all (rev-vdW-DF2 was 30% off, mostly too low, and misses). Without Au and Ag r²SCAN+rVV10's error is 32%, which would miss. The 31 on bare oxides and graphite were 18% off, which passes (rev-vdW-DF2 was 29% off, and misses). The 20 prefactors of desorption were 1.5 decades off, mostly too high, which only just passes, but is no better than guessing one value for all. The 16 free-energy barriers to a first reaction on metals were 26% off, mostly too low, which misses (rev-vdW-DF2 was 26% off, mostly too low, and misses). The 14 free-energy barriers to a layer's decomposition on metals were 51% off, mostly too high, which misses, and is no better than guessing one value for all (rev-vdW-DF2 was 50% off, and misses). The worst was four times too high, in a perfect layer that left its fragments no free site, and 3 more layers gave no value. The 10 chances that a precursor reacts at a collision were 4.2 decades off, too high in 8, which misses, and is no better than guessing one value for all (rev-vdW-DF2 was 4.0 decades off, too high in 8, and misses). About half of those references are our estimates from the dose that saturates a face, whereas the calculation is for its best site. The 12 chances that H₂ or CH₄ reacts at a collision with a metal were 1.6 decades off, too high in 12, which passes (rev-vdW-DF2 was 1.0 decades off, too high in 10, and passes). The 43 full layers' densities were 27% off, which misses. On metals the outcome was right for 42 of 43 molecules that react on heating, and 18 of 27 that leave whole, which misses. Another 5 of its slowest cases hadn't ended. No rate was checked for a precursor of Mo, Ru or Hf, on a native oxide, or for any precursor on a layer. The SiOCH slab may not be in its lowest form. ", "definitions": "Energies are electronic ones, in eV, with no zero-point term. A binding energy, a top and a reaction energy count from the surface and the molecule apart, and are negative where they lie lower. A reaction's top is its highest saddle, or what stands in for one, and its products may lie higher still. Its barrier is that top above the whole molecule's bound state, as it's given. No barrier was searched between that state and the gas or a path's start, so the desorption barrier is taken as the binding's size. A reaction's values are those of the site where its path was followed, and its product may lie lower at another. A table of the fastest reaction's rates takes each method's own fastest at each temperature. But on a layer each reaction's way in from the gas was followed too, and gives the top where it's the harder step. A layer's loss counts from the intact layer, with any co-reactant apart. It's that of one of the better-held molecules, so a weaker one may go sooner, and the last ones later. A method that has no value for it is given r²SCAN+rVV10's in the fates. Those and the uptakes are a freshly dosed layer's, before any co-reactant. A star marks what is bound to the surface, and ·H a molecule or ligand that has taken up a hydrogen.", "rates": {"about": "Rates are by transition-state theory, from each named method's energies on r²SCAN+rVV10's structures, with a value for each temperature. The spread is the range of the methods' logarithms. rev-vdW-DF2 and optB88-vdW are close kin, so their agreement shows little. Gases are ideal, with their translation, rigid rotation, symmetry number and spin. Calculated vibrations are r²SCAN+rVV10's harmonic ones, of the whole molecule and of the surface's light atoms that it engages. A small imaginary one counts as real, and any under 50 cm⁻¹ is raised to that. Vibrations from the clean face are r²SCAN+rVV10's harmonic ones for the same sort of state without the inhibitor, so they leave out any entropy that crowding takes. Estimated vibrations come from a rule of ours, which turns a gas's rigid motions into soft vibrations and is fitted to calculated ones, so their prefactors are only typical ones. On 919 calculated states, most of them outside that fit, it misses the free energy's thermal part by 12% on average (about 13-fold in a rate at 280 °C), and by far more with bulky ligands, so it's shifted to match a like calculated state where there is one. Every site is taken to cover 0.2 nm², to match the calculated one, to ignore its neighbours and to trap each molecule that strikes it while it's empty. Desorption follows from that by detailed balance. “At once” marks a constant over kT/h, about 10¹³ s⁻¹, where this theory fails and no spread is given. A reaction's rate is how fast an unreacted site is converted for good, if that were its only reaction. A product can fall back until its by-product leaves, or until a further step uses it up, which is assumed to take a second. Only the time that a site spends unreacted is counted, so a rate can exceed that step's. A layer's group that leaves as a molecule counts as lost only once it's in the gas. An H atom that splits off an arriving molecule on a metal is assumed not to return. The rate includes the wait for a molecule, so it can't exceed the collisions, and methods that all reach that limit may still differ on the barrier. Tunnelling, other conformers and a weakly bound molecule's free gliding are left out, so the spread isn't the whole error. These are single steps on an ideal face, and not rates of growth.", "celsius": [150, 250, 350], "pressures_Pa": {"precursor": 10, "inhibitor": 100, "co-reactant": 100}}, "surfaces": {"Cu(111)": {"is": "bare Cu(111)", "work_function_eV": {"r²SCAN+rVV10": 4.93}}, "SiOCH": {"is": "methylated amorphous SiO₂ (a model of SiOCH), with 2.8 Si–CH₃ and 1.4 OH per nm²", "note": "This is one patch of 1.5 nm² of one glass, whose sites differ from each other and from other patches'. It has strained small rings, and hollows about 5 Å deep. Its methyls are all on top, where a real low-k film also has them inside, and often pores.", "slab's_band_edges_from_the_vacuum_eV": {"r²SCAN+rVV10": {"highest_filled": -7.73, "lowest_empty": -1.43}, "HSE06-D3(BJ)": {"highest_filled": -8.57, "lowest_empty": -1.24}}}}, "precursor_on_the_clean_surfaces": {"Cu(111)": {"cell": "0.88 nm², 64 atoms before the gas, 4×4 k-points and 540 eV", "whole_molecule": {"held_by": "9 bonds between its O and the face's Cu and 1 bond between its Ru and the face's Cu", "shortest_distances_Å": {"its O to the face's Cu": 1.97, "its Ru to the face's Cu": 2.66}, "its_most_stretched_bond": "Ru–O, by 14%", "bader_charge_of_the_bound_molecule_e": -1.94, "binding_energy_eV": {"r²SCAN+rVV10": -3.62, "rev-vdW-DF2": -2.58, "optB88-vdW": -2.7, "spread": "1.04 eV (29%)"}, "vibrations": "calculated", "desorption": {"log10_prefactor_per_second_at_250_C": 16.9, "log10_rate_constant_per_second": {"r²SCAN+rVV10": [-25.5, -17.4, -11.9], "rev-vdW-DF2": [-13.1, -7.3, -3.5], "optB88-vdW": [-14.5, -8.4, -4.4], "spread": [12.4, 10.1, 8.4]}}}, "fastest_reaction_by_r²SCAN+rVV10_at_250_C": {"equation": "RuO₄ → RuO₃* + O*", "doubts": ["Some of these results are doubtful; see the notes after them."], "sort": "scission of its Ru–O bond", "lengths_at_its_top_Å": {"Ru–O, parting": 2.71}, "bader_charge_of_the_gas's_atoms_at_its_end_e": -2.28, "barrier_eV": {"r²SCAN+rVV10": 0.81, "rev-vdW-DF2": 0.79, "optB88-vdW": 0.8, "spread": "0.02 eV (2%)"}, "top_eV": {"r²SCAN+rVV10": -2.81, "rev-vdW-DF2": -1.79, "optB88-vdW": -1.9, "spread": "1.02 eV (36%)"}, "reaction_energy_eV": {"r²SCAN+rVV10": -3.31, "rev-vdW-DF2": -2.19, "optB88-vdW": -2.28, "spread": "1.12 eV (34%)"}, "vibrations": "calculated", "log10_prefactor_per_second_at_250_C": 13.0, "notes_on_the_results": {"doubts": ["By r²SCAN+rVV10 at 250 °C its product mostly falls back, so its rate rests on the assumed further step, and would be higher if that is quicker, as when its parts move apart on the metal or one of them desorbs.", "One of its bonds parts where no saddle was located, so its saddle is that of another stage.", "Its reaction energy is that of a lower form of the product, to which no way was calculated."]}}, "log10_rate_of_the_fastest_reaction_per_site_per_second": {"r²SCAN+rVV10": [-3.0, -2.3, -1.9], "rev-vdW-DF2": [-3.9, -3.1, -2.5], "optB88-vdW": [-4.2, -3.3, -2.7], "spread": [1.2, 1.0, 0.8]}}, "SiOCH": {"cell": "1.45 nm², 109 atoms before the gas, 1×1 k-points and 540 eV", "doubts": ["Some of these results are doubtful; see the notes after them."], "whole_molecule": {"held_by": "1 hydrogen bond between its O and the face's H", "shortest_distances_Å": {"its O to the face's H": 2.04}, "bader_charge_of_the_bound_molecule_e": -0.03, "binding_energy_eV": {"r²SCAN+rVV10": -0.6, "rev-vdW-DF2": -0.48, "optB88-vdW": -0.69, "HSE06-D3(BJ)": -0.7, "ωB97M-V": -0.58, "spread": "0.22 eV (37%)"}, "vibrations": "calculated", "desorption": {"log10_prefactor_per_second_at_250_C": 15.4, "log10_rate_constant_per_second": {"r²SCAN+rVV10": [9.5, 10.7, 11.4], "rev-vdW-DF2": [11.0, 11.9, 12.5], "optB88-vdW": [8.5, 9.8, 10.7], "HSE06-D3(BJ)": [8.4, 9.8, 10.6], "ωB97M-V": [9.8, 10.9, 11.6], "spread": [2.6, 2.1, 1.9]}}}, "fastest_reaction_by_r²SCAN+rVV10_at_250_C": {"equation": "C–H* + RuO₄ → C–(RuO₄·H)*", "doubts": ["Some of these results are doubtful; see the notes after them."], "sort": "addition of the face's C–H to two of its oxo ligands", "lengths_at_its_top_Å": {"C–H, parting": 1.49, "H–O, forming": 1.12, "O–C, forming": 2.27}, "bader_charge_of_the_gas's_atoms_at_its_end_e": -1.21, "barrier_eV": {"r²SCAN+rVV10": 1.39, "rev-vdW-DF2": 1.3, "optB88-vdW": 1.37, "HSE06-D3(BJ)": 1.3, "ωB97M-V": 1.37, "spread": "0.09 eV (6%)"}, "top_eV": {"r²SCAN+rVV10": 0.78, "rev-vdW-DF2": 0.83, "optB88-vdW": 0.68, "HSE06-D3(BJ)": 0.6, "ωB97M-V": 0.79, "spread": "0.23 eV (29%)"}, "reaction_energy_eV": {"r²SCAN+rVV10": -1.36, "rev-vdW-DF2": -1.07, "optB88-vdW": -1.23, "HSE06-D3(BJ)": -2.16, "ωB97M-V": -2.54, "spread": "1.47 eV (108%)"}, "vibrations": "calculated", "log10_prefactor_per_second_at_250_C": 11.5, "notes_on_the_results": {"doubts": ["Its reaction energy is that of a lower form of the product, to which no way was calculated."]}}, "log10_rate_of_the_fastest_reaction_per_site_per_second": {"r²SCAN+rVV10": [-8.9, -7.2, -6.0], "rev-vdW-DF2": [-9.5, -7.7, -6.4], "optB88-vdW": [-7.7, -6.3, -5.2], "HSE06-D3(BJ)": [-6.7, -5.4, -4.5], "ωB97M-V": [-9.0, -7.3, -6.1], "spread": [2.8, 2.3, 1.9]}, "other_reactions": [{"equation": "O–H* + RuO₄ → O–RuO₃(OH)*", "r²SCAN+rVV10": {"top_eV": 0.74, "reaction_energy_eV": 0.54}, "notes_on_the_results": {"doubts": ["At 250 °C its product mostly falls back."]}}], "notes_on_the_results": {"doubts": ["The search for poses also met a reacted state at about -1.7 eV in r²SCAN+rVV10, below the bound molecule and every product on the surface that is given. No path to it is given, so the molecule may be held more firmly than these values and rates suggest."]}}}, "inhibitor_on_the_clean_surfaces": {"Cu(111)": {"cell": "1.48 nm², 108 atoms before the gas, 3×3 k-points and 510 eV", "whole_molecule": {"held_by": "1 bond between its N and the face's Cu", "shortest_distances_Å": {"its N to the face's Cu": 2.3}, "its_most_stretched_bond": "Si–N, by 4%", "bader_charge_of_the_bound_molecule_e": -0.01, "binding_energy_eV": {"r²SCAN+rVV10": -1.31, "rev-vdW-DF2": -0.95, "optB88-vdW": -1.15, "spread": "0.36 eV (27%)"}, "vibrations": "calculated", "desorption": {"log10_prefactor_per_second_at_250_C": 19.3, "log10_rate_constant_per_second": {"r²SCAN+rVV10": [4.3, 7.2, 9.1], "rev-vdW-DF2": [8.6, 10.7, 12.0], "optB88-vdW": [6.2, 8.8, 10.4], "spread": [4.3, 3.5, 2.9]}}}, "fastest_reaction_by_r²SCAN+rVV10_at_250_C": {"equation": "SiMe₂(nBu)(NMe₂) → C₈H₂₀NSi* + H*, by C–H scission", "doubts": ["Some of these results are doubtful; see the notes after them."], "sort": "scission of one of its C–H bonds", "lengths_at_its_top_Å": {"C–H, parting": 1.68}, "bader_charge_of_the_gas's_atoms_at_its_end_e": -0.66, "barrier_eV": {"r²SCAN+rVV10": 1.17, "rev-vdW-DF2": 1.28, "optB88-vdW": 1.39, "spread": "0.22 eV (19%)"}, "top_eV": {"r²SCAN+rVV10": -0.14, "rev-vdW-DF2": 0.33, "optB88-vdW": 0.25, "spread": "0.47 eV (336%)"}, "reaction_energy_eV": {"r²SCAN+rVV10": -1.04, "rev-vdW-DF2": -0.41, "optB88-vdW": -0.48, "spread": "0.63 eV (61%)"}, "vibrations": "calculated", "log10_prefactor_per_second_at_250_C": 12.0, "notes_on_the_results": {"doubts": ["By r²SCAN+rVV10 at 250 °C its H could return within a second, so its rate holds only if that H is carried off.", "Another proposed path, which might be lower, came to nothing in DFT.", "Its reaction energy is that of a lower form of the product, to which no way was calculated."]}}, "log10_rate_of_the_fastest_reaction_per_site_per_second": {"r²SCAN+rVV10": [-0.3, 0.1, -0.2], "rev-vdW-DF2": [-4.8, -4.3, -4.0], "optB88-vdW": [-3.9, -3.6, -3.3], "spread": [4.5, 4.4, 3.8]}, "other_reactions": [{"equation": "SiMe₂(nBu)(NMe₂) → SiMe₂(nBu)* + NMe₂*", "r²SCAN+rVV10": {"top_eV": 0.59, "reaction_energy_eV": -0.8}}]}, "SiOCH": {"cell": "1.45 nm², 109 atoms before the gas, 1×1 k-points and 540 eV", "whole_molecule": {"held_by": "1 hydrogen bond between its N and the face's H", "shortest_distances_Å": {"its N to the face's H": 1.6}, "bader_charge_of_the_bound_molecule_e": 0.1, "binding_energy_eV": {"r²SCAN+rVV10": -1.05, "rev-vdW-DF2": -1.02, "optB88-vdW": -1.32, "HSE06-D3(BJ)": -1.14, "ωB97M-V": -1.05, "spread": "0.30 eV (29%)"}, "vibrations": "calculated", "desorption": {"log10_prefactor_per_second_at_250_C": 19.2, "log10_rate_constant_per_second": {"r²SCAN+rVV10": [7.8, 10.0, 11.4], "rev-vdW-DF2": [8.1, 10.3, 11.7], "optB88-vdW": [4.5, 7.4, 9.2], "HSE06-D3(BJ)": [6.7, 9.1, 10.7], "ωB97M-V": [7.7, 9.9, 11.4], "spread": [3.6, 2.9, 2.5]}}}, "fastest_reaction_by_r²SCAN+rVV10_at_250_C": {"equation": "O–H* + SiMe₂(nBu)(NMe₂) → O–SiMe₂(nBu)* + HNMe₂", "sort": "exchange of its NMe₂ with the face's O–H", "lengths_at_its_top_Å": {"O–H, parting": 1.76, "H–N, forming": 1.04, "Si–O, forming": 2.36}, "barrier_eV": {"r²SCAN+rVV10": 0.58, "rev-vdW-DF2": 0.57, "optB88-vdW": 0.52, "HSE06-D3(BJ)": 0.61, "ωB97M-V": 0.5, "spread": "0.11 eV (19%)"}, "top_eV": {"r²SCAN+rVV10": -0.46, "rev-vdW-DF2": -0.45, "optB88-vdW": -0.8, "HSE06-D3(BJ)": -0.53, "ωB97M-V": -0.56, "spread": "0.35 eV (76%)"}, "reaction_energy_with_the_by_product_in_the_gas_eV": {"r²SCAN+rVV10": -1.28, "rev-vdW-DF2": -1.19, "optB88-vdW": -1.47, "HSE06-D3(BJ)": -1.41, "ωB97M-V": -1.35, "spread": "0.28 eV (22%)"}, "desorption_barrier_of_the_by_product_eV": {"r²SCAN+rVV10": 0.27, "rev-vdW-DF2": 0.26, "optB88-vdW": 0.35, "HSE06-D3(BJ)": 0.3, "ωB97M-V": 0.28, "spread": "0.09 eV (33%)"}, "vibrations": "calculated", "log10_prefactor_per_second_at_250_C": 11.4}, "log10_rate_of_the_fastest_reaction_per_site_per_second": {"r²SCAN+rVV10": [1.1, 0.3, -0.2], "rev-vdW-DF2": [0.9, 0.2, -0.3], "optB88-vdW": [4.2, 3.6, 2.6], "HSE06-D3(BJ)": [1.8, 1.0, 0.4], "ωB97M-V": [2.2, 1.2, 0.6], "spread": [3.3, 3.4, 2.9]}}}, "inhibitor_layers": {"Cu(111)": {"form": "a layer of SiC₈H₂₀N from SiMe₂(nBu)(NMe₂), held by C–Cu and N–Cu bonds (SiMe₂(nBu)(NMe₂) → SiC₈H₂₀N* + ½ H₂)", "molecules_in_the_cell": 2, "molecules_per_nm2": 1.3, "height_Å": 5.4, "bonds_to_the_face": {"C–Cu": {"for_each_molecule": 3.0, "mean_Å": 2.25}, "N–Cu": {"for_each_molecule": 1.0, "mean_Å": 2.27}}, "share_of_the_face_hidden_from_above": 0.78, "widest_opening_from_above_Å": 4.0, "widest_opening_with_one_missing_Å": 6.5, "energy_of_adding_the_first_eV": {"r²SCAN+rVV10": -0.7, "rev-vdW-DF2": -0.22, "optB88-vdW": -0.32, "spread": "0.48 eV (69%)"}, "loss_by_heat": {"equation": "C₈H₂₀NSi* → CH₂* + C₇H₁₈NSi*", "doubts": ["Its top is the highest structure on the lowest way through all that DFT's search calculated, and may be no true saddle.", "Only the scission of one of each molecule's Si–C bonds was searched. Its other bonds may part far sooner.", "Some of these results are doubtful; see the notes after them."], "top_eV": {"r²SCAN+rVV10": 1.42, "rev-vdW-DF2": 1.37, "optB88-vdW": 1.4, "spread": "0.05 eV (4%)"}, "reaction_energy_eV": {"r²SCAN+rVV10": 0.9, "rev-vdW-DF2": 0.94, "optB88-vdW": 1.03, "spread": "0.13 eV (14%)"}, "vibrations": "estimated", "log10_rate_of_crossing_its_top_per_molecule_per_second": {"r²SCAN+rVV10": [-4.0, -0.7, 1.6], "rev-vdW-DF2": [-3.4, -0.2, 2.0], "optB88-vdW": [-3.8, -0.5, 1.8], "spread": [0.6, 0.5, 0.4]}, "notes_on_the_results": {"doubts": ["An approximate top stands in for its transition state, so its rate is rough. By r²SCAN+rVV10 at 250 °C its product mostly falls back, so its rate of crossing is an upper limit on its decomposing by this path.", "Its top has no imaginary vibration among the atoms that were moved, so it's very flat, or needs more of the face to move.", "In C₈H₂₀NSi* → CH₂* + C₇H₁₈NSi* nothing was followed to the gas. Its products were reached by no joined path, and may still lie far above their lowest places. So the molecule may decompose nearly as fast as it crosses that top."]}}}, "SiOCH": {"form": "a layer of SiC₆H₁₅ from SiMe₂(nBu)(NMe₂), held by Si–O bonds, in place of some of the face's H (SiMe₂(nBu)(NMe₂) + H* → SiC₆H₁₅* + C₂H₇N)", "doubts": ["Some of these results are doubtful; see the notes after them."], "molecules_in_the_cell": 1, "molecules_per_nm2": 0.7, "height_Å": 3.4, "bonds_to_the_face": {"Si–O": {"for_each_molecule": 1.0, "mean_Å": 1.65}}, "share_of_the_face_hidden_from_above": 0.32, "widest_opening_from_above_Å": 7.3, "face's_protons_left_in_the_cell": {"O–H": 1}, "energy_of_adding_the_first_eV": {"r²SCAN+rVV10": -1.28, "rev-vdW-DF2": -1.19, "optB88-vdW": -1.47, "HSE06-D3(BJ)": -1.42, "ωB97M-V": -1.35, "spread": "0.28 eV (22%)"}, "loss_by_H₂": {"equation": "C₆H₁₅Si* + H₂ → C₆H₁₆Si + H*", "top_eV": {"r²SCAN+rVV10": 2.55, "rev-vdW-DF2": 2.46, "optB88-vdW": 2.52, "HSE06-D3(BJ)": 2.55, "ωB97M-V": 2.67, "spread": "0.21 eV (8%)"}, "reaction_energy_with_the_by_product_in_the_gas_eV": {"r²SCAN+rVV10": 1.66, "rev-vdW-DF2": 1.58, "optB88-vdW": 1.91, "HSE06-D3(BJ)": 1.71, "ωB97M-V": 1.73, "spread": "0.33 eV (20%)"}, "vibrations": "calculated", "log10_rate_per_molecule_per_second": {"r²SCAN+rVV10": [-27.4, -21.5, -17.5], "rev-vdW-DF2": [-26.3, -20.6, -16.7], "optB88-vdW": [-27.0, -21.2, -17.2], "HSE06-D3(BJ)": [-27.4, -21.5, -17.5], "ωB97M-V": [-28.9, -22.7, -18.5], "spread": [2.6, 2.1, 1.8]}}, "notes_on_the_results": {"doubts": ["The layer that we call full hides 32% of the face, not counting the face's own groups, and has an opening 7.3 Å wide. One more molecule can be added, and only our criterion on its energy stops the layer there."]}}}, "precursor_on_a_full_layer": {"Cu(111)": {"note": "These take the layer as given, though r²SCAN+rVV10 doesn't show it to stay at 350 °C.", "cell": "1.48 nm², with 168 atoms in the slab and its layer, 2×2 k-points and a cutoff of 540 eV", "not_searched": ["No further reaction was searched, since in the learned potential the precursor reacts freely with the face itself."], "whole_molecule": {"held_by": "bonding of its O to the face's Cu and bonding of its Ru to the face's Cu", "shortest_distances_Å": {"its O to the face's Cu": 1.97}, "height_of_its_Ru_above_the_undisturbed_layer's_highest_heavy_atom_Å": -2.2, "bader_charge_of_the_bound_molecule_e": -2.14, "binding_energy_eV": {"r²SCAN+rVV10": -4.08, "rev-vdW-DF2": -3.01, "optB88-vdW": -3.2, "spread": "1.07 eV (26%)"}, "vibrations": "estimated", "desorption": {"log10_prefactor_per_second_at_250_C": 17.0, "log10_rate_constant_per_second": {"r²SCAN+rVV10": [-31.4, -22.2, -15.9], "rev-vdW-DF2": [-18.7, -11.8, -7.2], "optB88-vdW": [-20.9, -13.7, -8.7], "spread": [12.7, 10.4, 8.7]}}}, "fastest_reaction_by_r²SCAN+rVV10_at_250_C": {"equation": "RuO₄ → RuO₃* + O*", "doubts": ["Some of these results are doubtful; see the notes after them."], "sort": "scission of its Ru–O bond", "lengths_at_its_top_Å": {"Ru–O, parting": 2.95}, "barrier_eV": {"r²SCAN+rVV10": 1.07, "rev-vdW-DF2": 1.13, "optB88-vdW": 1.12, "spread": "0.06 eV (6%)"}, "top_eV": {"r²SCAN+rVV10": -3.01, "rev-vdW-DF2": -1.88, "optB88-vdW": -2.07, "spread": "1.13 eV (38%)"}, "vibrations": "from the clean face and estimated", "log10_prefactor_per_second_at_250_C": 13.2, "notes_on_the_results": {"doubts": ["By r²SCAN+rVV10 at 250 °C its product mostly falls back, so its rate rests on the assumed further step, and would be higher if that is quicker."]}}, "log10_rate_of_the_fastest_reaction_per_site_per_second": {"r²SCAN+rVV10": [-10.7, -8.5, -7.0], "rev-vdW-DF2": [-13.1, -10.4, -8.6], "optB88-vdW": [-13.1, -10.5, -8.7], "spread": [2.4, 2.0, 1.7]}}, "SiOCH": {"cell": "1.45 nm², with 130 atoms in the slab and its layer, 1×1 k-points and a cutoff of 540 eV", "not_searched": ["The clean face's reaction O–H* + RuO₄ → O–RuO₃(OH)* wasn't searched here."], "whole_molecule": {"held_by": "no bond or hydrogen bond, going by distances", "shortest_distances_Å": {"its Ru to the face's O": 3.21}, "height_of_its_Ru_above_the_undisturbed_layer's_highest_heavy_atom_Å": -1.6, "bader_charge_of_the_bound_molecule_e": -0.04, "binding_energy_eV": {"r²SCAN+rVV10": -0.52, "rev-vdW-DF2": -0.35, "optB88-vdW": -0.55, "HSE06-D3(BJ)": -0.51, "spread": "0.20 eV (38%)"}, "vibrations": "estimated", "desorption": {"log10_prefactor_per_second_at_250_C": 15.4, "log10_rate_constant_per_second": {"r²SCAN+rVV10": [10.6, 11.5, 12.1], "rev-vdW-DF2": [12.5, "at once", "at once"], "optB88-vdW": [10.1, 11.2, 11.8], "HSE06-D3(BJ)": [10.6, 11.5, 12.1], "spread": [2.4, null, null]}}}, "fastest_reaction_by_r²SCAN+rVV10_at_250_C": {"equation": "[C₆H₁₄Si]H* + RuO₄ → [C₆H₁₄Si]ORuO₂(OH)*, where the inhibitor's group is in square brackets", "sort": "an attack at a C–H bond of the inhibitor's, whose carbon is bonded to C", "lengths_at_its_top_Å": {"C–H, parting": 1.43, "H–O, forming": 1.15, "C–O, forming": 2.62}, "barrier_eV": {"r²SCAN+rVV10": 1.12, "rev-vdW-DF2": 0.96, "optB88-vdW": 1.09, "HSE06-D3(BJ)": 1.03, "spread": "0.16 eV (14%)"}, "top_eV": {"r²SCAN+rVV10": 0.6, "rev-vdW-DF2": 0.61, "optB88-vdW": 0.53, "HSE06-D3(BJ)": 0.51, "spread": "0.10 eV (17%)"}, "vibrations": "calculated and estimated", "log10_prefactor_per_second_at_250_C": 12.6}, "log10_rate_of_the_fastest_reaction_per_site_per_second": {"r²SCAN+rVV10": [-5.4, -4.2, -3.6], "rev-vdW-DF2": [-5.6, -4.7, -5.8], "optB88-vdW": [-4.6, -3.7, -4.7], "HSE06-D3(BJ)": [-4.4, -3.3, -2.6], "spread": [1.2, 1.4, 3.2]}, "other_reactions": [{"equation": "C–H* + RuO₄ → C–(RuO₄·H)*", "r²SCAN+rVV10": {"top_eV": 0.87}}]}}, "precursor_on_a_layer_with_one_molecule_missing": {"Cu(111)": {"note": "These take the layer as given, though r²SCAN+rVV10 doesn't show it to stay at 350 °C.", "cell": "1.48 nm², with 138 atoms in the slab and its layer, 2×2 k-points and a cutoff of 540 eV", "not_searched": ["No further reaction was searched, since in the learned potential the precursor reacts freely with the face itself."], "whole_molecule": {"held_by": "bonding of its O to the face's Cu and bonding of its Ru to the face's Cu", "shortest_distances_Å": {"its O to the face's Cu": 1.97}, "height_of_its_Ru_above_the_undisturbed_layer's_highest_heavy_atom_Å": -2.2, "bader_charge_of_the_bound_molecule_e": -2.07, "binding_energy_eV": {"r²SCAN+rVV10": -3.87, "rev-vdW-DF2": -2.8, "optB88-vdW": -2.95, "spread": "1.07 eV (28%)"}, "vibrations": "estimated", "desorption": {"log10_prefactor_per_second_at_250_C": 17.0, "log10_rate_constant_per_second": {"r²SCAN+rVV10": [-28.9, -20.1, -14.2], "rev-vdW-DF2": [-16.2, -9.8, -5.5], "optB88-vdW": [-18.0, -11.3, -6.8], "spread": [12.7, 10.3, 8.7]}}}, "fastest_reaction_by_r²SCAN+rVV10_at_250_C": {"equation": "RuO₄ → RuO₃* + O*", "doubts": ["Some of these results are doubtful; see the notes after them."], "sort": "scission of its Ru–O bond", "lengths_at_its_top_Å": {"Ru–O, parting": 2.66}, "barrier_eV": {"r²SCAN+rVV10": 0.76, "rev-vdW-DF2": 0.75, "optB88-vdW": 0.77, "spread": "0.02 eV (3%)"}, "top_eV": {"r²SCAN+rVV10": -3.11, "rev-vdW-DF2": -2.05, "optB88-vdW": -2.18, "spread": "1.06 eV (34%)"}, "reaction_energy_eV": {"r²SCAN+rVV10": -3.57, "rev-vdW-DF2": -2.41, "optB88-vdW": -2.54, "spread": "1.16 eV (32%)"}, "vibrations": "from the clean face and estimated", "log10_prefactor_per_second_at_250_C": 13.2, "notes_on_the_results": {"doubts": ["By r²SCAN+rVV10 at 250 °C its product mostly falls back, so its rate rests on the assumed further step, and would be higher if that is quicker, as when its parts move apart on the metal or one of them desorbs."]}}, "log10_rate_of_the_fastest_reaction_per_site_per_second": {"r²SCAN+rVV10": [-3.3, -2.6, -2.0], "rev-vdW-DF2": [-4.5, -3.5, -2.8], "optB88-vdW": [-4.8, -3.7, -3.0], "spread": [1.5, 1.1, 1.0]}, "notes_on_the_results": {"doubts": ["The precursor binds less strongly here than on the full layer. That layer's pose was tried here too, less the missing molecule, and did worse than there."]}}, "SiOCH": "The cell holds one molecule, so this is the clean surface."}, "comparison": {"about": "These are calculated steps on ideal slabs, and no forecast of whether or where a film grows, even where the methods agree. A rule that we built on such steps called 22 of 50 published cases of selective deposition rightly (44%), where always saying “no selectivity” gets 25. What follows comes from the same states as the rates above. The precursor's uptake is how often an empty site gains it for at least a second. Where the bound molecule stays that long, every collision is assumed to count, less any that a calculated saddle before that state turns back. Otherwise it's the collisions times the chance of its likeliest reaction that leaves its central atom there. It has a range where a product can fall back or carry that atom off, or where the whole molecule, if it ignored its neighbours, would fill most sites but leaves within a second, as the further step that uses that state up takes a second or no time. Where r²SCAN+rVV10 has a by-product leave within that second, its calculated exit is the further step, and gives no range. By our own criterion the inhibitor stays where a lone molecule takes the layer's form within 100 s at 100 Pa, and then can't return to the gas within a second. A form that loses an H to a metal, or an acidic one to a bare metallic nitride's N or a metal's adsorbed O (whose hop to the metal is assumed), stays instead unless it's over 0.2 eV uphill in free energy, with that H adsorbed or gone as H₂ at 0.1 Pa, and always where we lack the H's energy. The layer is then taken to be complete, unless heat removes one of its molecules, or takes one over the top of a scission on a metal (other than a β hydrogen's), within a second, which may only thin it, and the precursor then has no rate. Nor has it where a form that wouldn't last crosses such a top, or loses one of two fragments other than H, sooner than it returns to the gas. Otherwise, where no form stays the surface is taken to be clean, though a few molecules may still break there, and where only another form does, whose layer wasn't calculated, the precursor has no rate. A layer is full by our own cut-off on what a further molecule gains, and a missing molecule's site is as it was before the inhibitor came. Further bonds, cross-links and reactions of a molecule's leftover ligands are left out, and only a few sorts of loss were searched. A form that has given off a by-product is assumed not to return, though on a hydroxylated oxide it might, by taking a neighbouring OH's proton.", "the_inhibitor's_fate": {"Cu(111)": {"note": "These leave out a possible way of decomposing, which wasn't searched.", "r²SCAN+rVV10": ["stays", "stays only if its by-product can't return", "doesn't stay"], "rev-vdW-DF2": ["doesn't stay", "doesn't stay", "doesn't stay"], "optB88-vdW": ["doesn't stay", "doesn't stay", "doesn't stay"]}, "SiOCH": {"note": "These leave out its decomposition, which has no calculated rate.", "r²SCAN+rVV10": ["stays", "stays", "stays"], "rev-vdW-DF2": ["stays", "stays", "stays"], "optB88-vdW": ["stays", "stays", "stays"], "HSE06-D3(BJ)": ["stays", "stays", "stays"], "ωB97M-V": ["stays", "stays", "stays"]}}, "log10_of_the_precursor's_uptake_on_Cu(111)_over_that_on_SiOCH": {"without the inhibitor": {"r²SCAN+rVV10": [13.2, 11.5, 10.2], "rev-vdW-DF2": [13.8, 11.9, 10.6], "optB88-vdW": [12.0, 10.5, 9.5], "spread": [1.8, 1.4, 1.1]}}, "at_250_C": {"the inhibitor": "By r²SCAN+rVV10, on Cu(111) the inhibitor stays only if its by-product can't return, and on SiOCH it stays. On Cu(111) the layer's form lasts only if the H that it loses is carried off. On Cu(111) heat breaks up a better-held molecule of the layer in very roughly 10^1 s (C₈H₂₀NSi* → CH₂* + C₇H₁₈NSi*, +0.9 eV), though its fragments may rejoin. What that leaves can differ from the calculated gap. On Cu(111) the full layer's free energy is about 0.2 eV a cell above that of the clean face, with its by-product at 0.1 Pa, so it may not fill. On Cu(111) the layer may decompose far sooner than calculated, by a scission that wasn't searched. On Cu(111) no rate is given for the layer's loss by H₂. On SiOCH one more molecule would still lower the free energy, by about 0.2 eV, so a real layer may be denser, and may block better. On SiOCH the layer that we call full hides only 32% of the face, not counting any groups of the face's own. On SiOCH no rate is given for the layer's loss by heat. By rev-vdW-DF2 and optB88-vdW, on Cu(111) it doesn't stay.", "without the inhibitor": "By r²SCAN+rVV10, on Cu(111) the precursor binds by 3.6 eV and stays, and is assumed to be taken up at every collision, which is an upper limit, as any barrier on its way in is left out. On SiOCH the precursor is taken up by reacting (C–H* + RuO₄ → C–(RuO₄·H)*), at about 10^-7 s⁻¹. On SiOCH a reaction whose path wasn't found could be faster. Its calculated uptake is at least tenfold faster on Cu(111) by all 3 methods."}}, "run_times": {"about": "Measured hours of all the calculations that this pair draws on, most of which other records share. A card is a GPU.", "programs": ["dft", "dft", "PET-MAD-S 1.6.0", "simple-dftd3 1.7"], "r²SCAN+rVV10": {"core_hours": 2915.39}, "rev-vdW-DF2": {"core_hours": 257.38}, "optB88-vdW": {"core_hours": 195.31}, "HSE06-D3(BJ)": {"core_hours": 43.51, "card_hours": 0.06}, "ωB97M-V": {"core_hours": 60.79, "card_hours": 0.12}, "searches, and other runs": {"core_hours": 530.19, "card_hours": 0.16}}}